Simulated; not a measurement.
{"formula": "Rh4AuIn5", "space_group": "P4/mmm", "property": "Mössbauer parameters", "of": {"nucleus": "197Au"}, "method": {"name": "r²SCAN", "program": "dft", "known_error": "Those of linear gold(I) were 11 to 38% too small, and those of square-planar gold(III) up to 1.9 mm/s off, most of all where the measured one is near zero."}, "notes": ["Spin–orbit coupling is left out, which can move the gradients at and beside Au and In. In our tests it moved some heavy elements' by next to nothing, and Bi's in Bi₂Se₃ by over half.", "The line was fitted to shifts from −1.47 to +2.45 mm/s, so one outside that range may be further off."], "values": {"sites": {"Au": {"isomer_shift_mm_per_s": null, "quadrupole_splitting_mm_per_s": 0.72, "Vzz_1e21_V_per_m2": 6.78, "asymmetry": 0, "Vzz_axis": "along c"}}}, "structure": {"cell": {"a": 3.154, "c": 17.194}, "sites": [["Rh", "2g", 0, 0, 0.2108], ["Rh", "2g", 0, 0, 0.4043], ["Au", "1a", 0, 0, 0], ["In", "1d", 0.5, 0.5, 0.5], ["In", "2h", 0.5, 0.5, 0.1144], ["In", "2h", 0.5, 0.5, 0.3075]], "relaxed_in": "r²SCAN", "starting_structure": "a calculated one from the Alexandria database"}, "ground_state": {"method": "r²SCAN", "program": "dft", "energy_above_hull_meV_per_atom": 39, "magnetic_order": "none"}, "notes_on_the_results": {"notes": ["The parameters are for atoms at rest. Velocities are for the γ ray of 77.3 keV. The splitting has the sign of eQVzz, for the ground level's tabulated quadrupole moment Q of +547 mb (Stone, IAEA, INDC(NDS)-0833, 2021).", "At Au the isomer shift comes out as +2.59 mm/s.", "By Löwdin's projections in the DFT code, Au's d orbitals hold 9.67 electrons, and dxy + dx²−y² − (dxz + dyz)/2 − dz² is +0.02, with z along the axis of Vzz. These counts move charge from anions to cations, so they compare only between sites with like neighbours, and to about 0.03 electron. A positive imbalance makes Vzz more positive, but uneven p orbitals, which aren't counted, often outweigh it.", "The isomer shift is against a source in Pt, from the density at the nucleus by a straight line that is fitted to the measured shifts of 12 sites. It misses those by nearly a fifth of their range, so the shift isn't given as a value."]}, "run_times": {"this_property": ["r²SCAN single point with electric field gradients (10 atoms, 2,352 k-points): 55 s on 4 vCPUs (Intel Xeon).", "r²SCAN single point with electric field gradients on a coarser k-mesh as a check (10 atoms, 1,176 k-points): 24 s on 4 vCPUs (Intel Xeon).", "r²SCAN single point (10 atoms, 484 k-points): 28 s on 4 vCPUs (AMD EPYC).", "Together these used 7.1 vCPU-minutes."]}}